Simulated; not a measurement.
{"formula": "Rb3Pb2US6", "space_group": "C2/m", "property": "magnetic ordering temperature, exchange couplings and magnons", "method": {"name": "r²SCAN+rVV10 fit to collinear orders' energies, with a classical Monte Carlo", "program": "The DFT code and UppASD 6.0.2", "known_error": "Our tests had too few crystals with such spins to give its error."}, "notes": ["These values belong to the calculated collinear order, which may well not be the real one, and another order would have others.", "The couplings are from the energies of collinear orders, with the relaxed crystal held. 10 runs were made, in cells of up to 24 atoms. The k-meshes have 16 to 20 points.", "The Curie–Weiss temperature is much rougher than an ordering temperature, and can have the wrong sign where couplings compete.", "With the same couplings, quantum spins S would have mean-field and Curie–Weiss temperatures (S + 1)/S times as large as these classical ones.", "The remaining notes are on the crystal's structure and ground state.", "A partly filled 5f shell has several states in r²SCAN, and a calculation can end in one that is up to 0.1 eV per atom above the lowest, with another gap and another ranking of the magnetic orders.", "The ground state's moments on uranium are the spins alone, without the orbital moments that spin–orbit coupling brings. The real moments on uranium, and their order, may be quite different, or they may vanish.", "r²SCAN puts the filled 5f levels of uranium too high and the empty ones too low, so the real gap may be much wider than r²SCAN's.", "With spin–orbit coupling a gap in r²SCAN+rVV10 is usually too narrow, so it needn't be nearer the real one than the gap without.", "r²SCAN+rVV10 can choose the wrong magnetic order, or give one to a crystal that really has none."], "caution": "Some of these results are doubtful; see the notes after them.", "values": {"curie_temperature_K": null}, "structure": {"cell": {"a": 7.331, "b": 12.644, "c": 7.854, "beta": 107.94}, "sites": [["Rb", "2a", 0, 0, 0], ["Rb", "4g", 0, 0.3224, 0], ["Pb", "4h", 0, 0.1653, 0.5], ["U", "2d", 0, 0.5, 0.5], ["S", "4i", 0.269, 0, 0.702], ["S", "8j", 0.2158, 0.3496, 0.6975]], "relaxed_in": "r²SCAN+rVV10", "starting_structure": "a calculated one from the Alexandria database"}, "ground_state": {"method": "r²SCAN+rVV10", "program": "dft", "energy_above_hull_meV_per_atom": 0, "magnetic_order": "ferromagnetic", "kind_of_order_is_decided_in_this_method": false}, "notes_on_the_results": {"notes": ["The fit is too poor for any of the figures below to be given as a value. Such a misfit comes from couplings of more than two spins, from orbitals that are filled differently in different orders, or from longer couplings than could be fitted.", "They are fitted to E = −Σ J e·e over pairs of unit vectors, so a positive J favours parallel spins. There are 4 couplings, out to 8.9 Å, which take in those of longer bonds. Of the couplings, 2 are too small to tell from none, and taken as none. The fit misses the energies by 0.06 meV per spin, where those energies span 0.33 meV per spin. The spins are U 1.0 μB, by the orders' net moments. Spin–orbit coupling is left out, and the functional describes the f moments of U badly, so what follows may be far from the truth.", "The chief couplings in meV, each with the first atom's number of such neighbours: U–U −0.05 (4 at 7.31 Å), −0.07 (2 at 7.33 Å).", "All of one atom's couplings add up to: U −0.36 meV.", "Cooled in UppASD, the model ends in a spiral or canted state, 0.27 meV per spin below this order. In that state the U–U pairs at 7.31 Å that are parallel in this order have a mean cosine of −0.38, and the U–U pairs at 7.33 Å that are parallel in this order have a mean cosine of −0.71.", "In a classical Monte Carlo (UppASD) the cooled state orders at 0.21 K, against 0.69 K in mean field. That state isn't the collinear order that was calculated. In one direction its order has next to no stiffness, since its layers or chains are hardly coupled or since couplings cancel, and a lone layer or chain of such spins never quite orders. So the Monte Carlo's figure is only an estimate: the temperature at which the order spreads across the finite sample that was simulated, or across one of its layers. Whether and where the real crystal orders would depend on its anisotropy and on quantum fluctuations, which are left out. The Curie–Weiss temperature is −1.4 K for these classical spins.", "The remaining notes are on the crystal's structure and ground state.", "The magnetic order is undecided, since the lowest states are too close to rank with confidence. The spins lie 7.3 Å or more apart and hardly couple, so they would be paramagnetic at all but the lowest temperatures.", "The gap depends on the order: in r²SCAN+rVV10 and on the same k-points, another state, with opposed spins and no net moment, has a gap that is 0.08 eV wider."]}, "run_times": {"this_property": ["r²SCAN+rVV10 single point, 10 runs (24 atoms, spin-polarised): from 14 s (16 k-points) to 33 s (20 k-points) on 16 vCPUs (Intel Xeon), summing to 3.5 min.", "UppASD, classical Heisenberg Monte Carlo temperature scan with the model's ground state (1 spin and 3 couplings per cell, supercells of some thousands of spins): 62 s on 16 vCPUs (AMD EPYC).", "Together these used 73 vCPU-minutes."]}}